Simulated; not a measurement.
{"subject": "a clean grain boundary", "material": "Ta (bcc)", "boundary": "Σ3 (22-1)/(001)[1-10] asymmetric tilt boundary", "method": "Plane-wave PAW DFT in our DFT code, at 0 K, without vibrations or spin–orbit coupling. The cell is a periodic bicrystal of 48 atoms, with two equivalent boundaries about 13 Å apart. r²SCAN relaxed its atoms (to 0.01 eV/Å, from a shaken start in place of the program's test for saddles) and its third vector, with the other two held at r²SCAN's bulk lattice. The boundary's energy is the bicrystal's excess over the perfect crystal, on the same k-points in the plane. The work of separation is the energy to part one boundary into two faces in the same repeat, so it has no plastic work and no larger reconstruction. The faces are as the cut leaves them, and may keep part of the boundary. r²SCAN relaxed the faces on a coarser mesh, and their energy is on the bicrystal's. The values in PBEsol and RPBE are single points on r²SCAN's structures, scaled evenly to each method's own bulk volume. The bicrystal's mesh has 102 k-points, a Gaussian smearing of 0.15 eV is extrapolated to none, and the smooth cutoff's middle is 450 eV in r²SCAN, 450 eV in PBEsol and 450 eV in RPBE. The search for lower electronic states was on for these energies.", "search": "Potentials only proposed the structures. 3,819 trials, many with annealing, varied the grains' slide and the boundary's number of atoms, in repeats of up to 2 coincidence cells. Most ran on the learned potential NEP89, and the learned potential PET-MAD ranked the best. The first two searches, which were independent, ended on the same energy. r²SCAN relaxed 3 candidates, and this is the lowest that ended soundly, or the simplest within 0.003 J/m² plus 0.7% of it. The cut is the weakest that the potential found among 30 flat and wavy ones.", "lab_check": "This sort missed its lab check, of clean boundaries in metals. The median of three of our higher-energy boundaries stood for a polycrystal. The energies were measured hot, and ours are at 0 K. Works of separation are unchecked.", "our_tests": "These are of samples from all our crystals. Of 62 boundaries searched again, about three times as long and from other seeds, 4 fell by 3 to 5% in energy and no other by over 1%. In 30, grains 1.7 times as thick changed the energy by 1.3% on average (at most 6.5%), and the excess volume by 0.03 Å (10% of its mean). Relaxing 13 again, with no symmetry and the program's own tolerances and test for saddles, left 12 within 0.5%, while one grain of the other transformed. On six, VASP's r²SCAN was within 3% of our DFT code's in the work of separation, and in the energy within 4%, or 0.003 J/m² for a twin of 0.02.", "geometry": {"disorientation_deg": 60.0, "lower_grain's_directions": {"x": "[1-10]", "y": "[-1-1-4]"}, "r²SCAN_lattice_constants_A": [3.305, 3.305, 3.305], "in_series": ["the misorientation of the (111) twin, on other planes through [1-10], at 54.7° (the plane's inclination to (111))"]}, "boundary_energy_J_m2": {"r²SCAN": 0.902, "PBEsol": 0.933, "RPBE": 0.848}, "work_of_separation_J_m2": {"r²SCAN": 4.63, "PBEsol": 4.76, "RPBE": 3.98}, "agreement": "The methods agree on the sign of the boundary's energy, and span 9% of r²SCAN's value. The methods agree on the sign of the work of separation, and span 17% of r²SCAN's value.", "r²SCAN_plain_faces": {"about": "r²SCAN relaxed the perfect crystal's slab, 14 Å thick or more and in its smallest repeat, at the flat cut on this plane that the potential found weakest. Where the grains' planes differ, it's the mean of their two slabs. The work to those faces is the work of that cleaving less the boundary's energy.", "work_of_cleaving_the_perfect_crystal_J_m2": 5.54, "work_of_separation_to_those_faces_J_m2": 4.63}, "r²SCAN_form": {"about": "A bond joins atoms within 3.99 Å. An atom is disturbed if its nearest shells, of twelve or more atoms, lie, as a root mean square, over a tenth of the shortest bond from their places in either grain. A hole's radius is the distance from its middle to the nearest nucleus. Counts are for one boundary.", "excess_volume_A3_per_A2": 0.09, "repeat_in_coincidence_cells": 1, "repeat's_area_A2": 32.8, "the_boundary's_plane_is": "no mirror or glide plane", "disturbed_atoms_per_nm2": 21.4, "net_bonds_missing_per_nm2": 0.0, "bonds_cut_in_separation_per_nm2": 58.0, "shortest_distances_A": {"bicrystal": {"Ta–Ta": 2.55}, "bulk": {"Ta–Ta": 2.86}}, "roomiest_hole's_radius_A": {"bicrystal": 2.04, "bulk": 1.85}}, "r²SCAN_sites": {"about": "The 12 most disturbed of the boundary's unlike sites, and then the bulk's.", "columns": ["element", "height_over_the_boundary_A", "in_each_repeat", "bonds", "shortest_bond_A", "mean_bond_A", "voronoi_volume_A3", "bader_charge_e"], "rows": [["Ta", -0.29, 1, 12, 2.55, 2.95, 17.1, -0.33], ["Ta", 1.36, 1, 13, 2.55, 3.01, 17.3, -0.18], ["Ta", -0.52, 1, 14, 2.82, 3.05, 18.3, 0.12], ["Ta", 1.13, 1, 14, 2.82, 3.08, 19.2, 0.19], ["Ta", 1.05, 1, 16, 2.79, 3.23, 19.7, 0.03], ["Ta", -1.73, 1, 14, 2.59, 3.11, 17.7, -0.2], ["Ta", -1.0, 1, 15, 2.81, 3.17, 19.4, 0.05], ["Ta", -2.2, 1, 14, 2.86, 3.06, 18.6, 0.14], ["Ta", 2.88, 1, 14, 2.67, 3.08, 17.8, -0.08], ["Ta", 2.79, 1, 14, 2.82, 3.05, 18.2, 0.09], ["Ta", -2.81, 1, 14, 2.75, 3.06, 18.0, 0.0], ["Ta", 2.85, 1, 14, 2.78, 3.07, 18.2, 0.01], ["Ta", "bulk", null, 14, 2.86, 3.05, 18.0, 0.0]]}, "r²SCAN_other_forms": [{"repeat_in_coincidence_cells": 2, "boundary_energy_J_m2": 0.964, "excess_volume_A3_per_A2": 0.12}], "r²SCAN_structure": {"about": "The relaxed bicrystal, in Cartesian Å. One boundary lies at z = 13.31, and the other at about -1.", "cell": [[4.674, 0.0, 0.0], [-2.337, 7.011, 0.0], [0.0, 0.12, 26.621]], "atoms": ["Ta 2.34 5.36 0.69", "Ta 2.34 0.02 1.17", "Ta 0.00 1.62 1.78", "Ta 2.34 3.11 2.28", "Ta 0.00 4.68 2.83", "Ta 2.34 6.24 3.39", "Ta 2.34 0.77 3.93", "Ta 0.00 2.34 4.50", "Ta 2.34 3.91 5.02", "Ta 0.00 5.45 5.61", "Ta 2.34 7.01 6.14", "Ta 2.34 1.56 6.67", "Ta 0.00 3.10 7.26", "Ta 2.34 4.67 7.78", "Ta 0.00 6.24 8.35", "Ta 0.00 0.77 8.89", "Ta 2.34 2.33 9.45", "Ta 0.00 3.90 10.00", "Ta 2.34 5.39 10.50", "Ta 0.00 6.99 11.11", "Ta 0.00 1.65 11.59", "Ta 2.34 3.02 12.31", "Ta 0.00 4.66 12.79", "Ta 2.34 6.50 13.02", "Ta 2.34 0.22 14.36", "Ta 0.00 2.37 14.44", "Ta 2.34 4.56 14.67", "Ta 0.00 0.09 16.10", "Ta 0.00 4.76 16.16", "Ta 2.34 2.36 16.19", "Ta 2.34 4.75 17.78", "Ta 0.00 7.08 17.78", "Ta 0.00 2.39 17.80", "Ta 0.00 4.74 19.43", "Ta 2.34 7.07 19.45", "Ta 2.34 2.40 19.47", "Ta 2.34 4.74 21.10", "Ta 0.00 7.07 21.12", "Ta 0.00 2.38 21.12", "Ta 0.00 4.77 22.71", "Ta 2.34 2.37 22.74", "Ta 2.34 7.04 22.80", "Ta 0.00 2.57 24.23", "Ta 2.34 4.76 24.46", "Ta 0.00 6.91 24.54", "Ta 0.00 0.63 25.88", "Ta 2.34 2.47 26.11", "Ta 0.00 4.11 26.59"]}, "run_times": ["search for the boundary's low forms, on the learned potential NEP89 (in LAMMPS) and the learned potential PET-MAD, 2 runs: 314 to 793 s each on 16 vCPUs (AMD EPYC, Intel Xeon).", "r²SCAN relaxation of the bulk, in our DFT code (1 atoms): 16 s on 16 vCPUs (AMD EPYC).", "r²SCAN relaxation of one form of the boundary, with single points of it and of the perfect crystal, in our DFT code, 3 runs (48 to 96 atoms): 255 to 1,421 s each on 16 vCPUs (AMD EPYC, Intel Xeon, Intel Xeon Platinum 8488C).", "r²SCAN single points of the bicrystal and the perfect crystal, in our DFT code, 2 runs (48 to 96 atoms): 1,362 to 4,934 s each on 16 vCPUs (Intel Xeon, Intel Xeon 6975P-C).", "search for the weakest cut, on the learned potential PET-MAD (48 atoms): 27 s on 16 vCPUs (Intel Xeon).", "r²SCAN relaxation and single point of the cleaved cell, in our DFT code, 2 runs (26 to 48 atoms): 1,940 to 3,242 s each on 16 vCPUs (Intel Xeon 6975P-C, Intel Xeon Platinum 8259CL).", "PBEsol relaxation of the bulk, in our DFT code (1 atoms): 15 s on 16 vCPUs (AMD EPYC).", "PBEsol single points of the bicrystal and the perfect crystal, in our DFT code (48 atoms): 552 s on 16 vCPUs (Intel Xeon 6975P-C).", "PBEsol single point of the cleaved cell, in our DFT code (48 atoms): 1,010 s on 16 vCPUs (Intel Xeon).", "RPBE relaxation of the bulk, in our DFT code (1 atoms): 19 s on 16 vCPUs (AMD EPYC).", "RPBE single points of the bicrystal and the perfect crystal, in our DFT code (48 atoms): 1,050 s on 16 vCPUs (AMD EPYC 9755).", "RPBE single point of the cleaved cell, in our DFT code (48 atoms): 803 s on 16 vCPUs (AMD EPYC 9755).", "search for the perfect crystal's weakest flat cut, on the learned potential PET-MAD (26 atoms): 26 s on 8 vCPUs (AMD EPYC).", "r²SCAN relaxation and single point of the cleaved cell, in our DFT code (9 atoms): 158 s on 8 vCPUs (Intel Xeon)."]}